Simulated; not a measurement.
{"formula": "MnRh4Zn3", "space_group": "Pmmm", "property": "magnetic moments under pressure", "method": {"name": "r²SCAN, from cells of slightly less and more volume with the shape and atoms relaxed, at 0 K", "program": "dft", "known_error": "In our tests of r²SCAN on three strongly magnetic metals, the net moment's fall with pressure was within 12% of the measured one in two of them, but three times too small in YFe₂, and in 29 crystals whose d ln m/d ln V was 1 or more, another meta-GGA found no magnetic order in half, and typically differed by a factor of two in the rest."}, "notes": ["The remaining notes are on the crystal's structure and ground state.", "r²SCAN can give a metal moments that are too large, or that the real one lacks, and can choose the wrong order."], "values": {"log_moment_slope_with_log_volume": 0.66, "hydrostatic_bulk_modulus_GPa": 191}, "structure": {"cell": {"a": 3.019, "b": 4.215, "c": 8.422}, "sites": [["Mn", "1a", 0, 0, 0], ["Rh", "1f", 0.5, 0.5, 0], ["Rh", "1h", 0.5, 0.5, 0.5], ["Rh", "2s", 0.5, 0, 0.2482], ["Zn", "1c", 0, 0, 0.5], ["Zn", "2r", 0, 0.5, 0.2504]], "relaxed_in": "r²SCAN", "starting_structure": "a calculated one from the Alexandria database"}, "ground_state": {"method": "r²SCAN", "program": "dft", "energy_above_hull_meV_per_atom": 7, "magnetic_order": "ferromagnetic"}, "notes_on_the_results": {"notes": ["With 2% less and more volume (steps of 0.02 in ln V), and the shape and atoms relaxed, in the same magnetic order, the pressure changes by +4.01 and −3.62 GPa, which is a bulk modulus of 191 GPa. Each 1% of volume changes a by 0.35%, b by 0.32% and c by 0.33%.", "The integral of the spin density's size, which is 0.58 μB per atom, changes by −1.32% when squeezed and by +1.32% when stretched, so d ln m/d ln V is 0.66. The net moment changes by −0.044 and +0.048 μB per formula unit."]}, "run_times": {"this_property": ["r²SCAN relaxation in a fixed cell, 6 runs (8 atoms, 800 k-points, spin-polarised): from 15 s (1 step) to 28 s (3 steps) on 16 vCPUs (AMD EPYC), summing to 2.3 min."]}}